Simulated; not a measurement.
{"property": "core-level binding energies and their shifts (XPS)", "surface": "Si(100)-(2×1), with one H on each dimer atom", "species": "What this step leaves on the surface.", "step": "Ligand exchange on a hydrogen-ended face, on Si(100)-(2×1), with one H on each dimer atom: ZrCl₄ binds at Si–H and loses Cl as HCl", "equation": "Si–H* + ZrCl₄ → Si–ZrCl₃* + HCl", "notation": "A star marks what is bound to the surface.", "molecules": ["ZrCl₄, zirconium tetrachloride", "HCl, hydrogen chloride"], "structure_from": "r²SCAN+rVV10 in our DFT code relaxed it, after a search with a learned potential. In that functional the step's energy is +1.39 eV, where a negative one is downhill. That doesn't show that the step occurs, and the product may have lower forms.", "series": ["Core levels after a step on several surfaces: ZrCl₄ binds at X–H and loses Cl as HCl, changing the surface", "Core levels after a step on Si(100)-(2×1), with one H on each dimer atom: MCl₄ binds at Si–H and loses Cl as HCl, changing the central atom M", "Core levels after a step on Si(100)-(2×1), with one H on each dimer atom: ZrL₄ binds at Si–H and loses L as HL, changing the ligand L"], "slab": "The slab was cut from the bulk crystal, with 7 atomic layers and an H-capped back. The lowest 2 layers and their H are held. Here its cell has 56 Si, 23 H, Zr and 3 Cl in all, on 1.18 nm², which makes 0.85 of the added species per nm². This is the flat monohydride, whereas a wafer that was last cleaned in HF is rougher and richer in H.", "definition": "A binding energy is the energy that takes one electron out of that atom's core shell, with the other electrons relaxed and the nuclei held, as in the main line of an X-ray photoelectron spectrum (XPS). It counts from the clean face's vacuum level, with the substrate's own lines held where they are on the clean face, as spectra are aligned in practice. A measured spectrum counts from the sample's Fermi level, and so lies several eV lower, so it's the distances between the lines here, the substrate's included, that compare with one. A shift is this line less the other, so that a positive one is a higher binding energy. Its initial-state part is the change in the depth of the shell's Kohn–Sham level without a hole, and its final-state part is the rest, which is negative where the hole is better screened. Satellites, multiplets and vibrations are left out.", "method": "Plane-wave PAW DFT in VASP 6.6.1, in r²SCAN, HSE06 and PBEsol, all on that one structure, with a cutoff of 450 eV, real-space projectors, Gaussian smearing of 0.05 eV, a shifted 2×2 mesh, and the Coulomb kernel cut off across the vacuum. The PAW files are Si_GW, H, Zr_sv and Cl_GW. Each energy is the difference of two self-consistent total energies, with and without the hole (ΔSCF). The hole is spherical and has no spin, and the rest of the core is frozen. The runs have no spin. The electron leaves the slab. Our own classical correction turns the thin slab, with a hole in every cell, into a thick solid with one hole. It treats the hole as a charge in a layered dielectric (after Komsa and Pasquarello, Phys. Rev. Lett. 110, 095505, 2013), whose permittivity is the slab's own answer to a field in r²SCAN. With a hole the bands' fillings are held, with few or no empty bands, so VASP's warnings of too few bands and of their order are expected. The energy is minimised until a step gains under 3 meV, or for at most 16 steps (twice, if those still gain over 30), in PBEsol from the ground state's orbitals, and then in each other functional from the last one's. That aims at the state which grows out of the ground state, though where the hole pulls an empty level down, electrons can drift into it. HSE06 took one point of that mesh, plus r²SCAN's change from there to the whole mesh. Charges are Bader's, from critic2, and count the hole's own. They're only a rough guide to a shift, since a hole makes its atom's basin swell, and the border between two atoms of one element moves easily. So a species' gain of Bader electrons overstates what the hole draws from the slab, most of all where its atom is bonded to the surface. A bond here is a distance within about 0.4 Å of the sum of two covalent radii.", "scale": "The calculation gives only differences, so each functional is made to match one measured line of each element, which no shift depends on: Zr 3d5/2 at 178.8 eV from the Fermi level in zirconium (as given by the X-Ray Data Booklet), with HSE06 made to match r²SCAN on ZrCl4 gas instead; Cl 2p3/2 at 207.39 eV in HCl gas (as given by Beach, 1985); Si 2p3/2 at 107.1 eV in SiH4 gas (our estimate from the 107.3 eV that Ozaki et al., 2016 give for Si 2p, which we take for the doublet's centre). ", "known_errors": "Our lab check was on bare and ended faces of Si, Ge, diamond and SiC, small organic molecules on Si and Ge, and bare III–V faces. r²SCAN missed 31 measured shifts between two lines of one element in one sample by 0.12 eV on average, or 25% of their mean size (HSE06 by 0.12 eV and PBEsol by 0.14 eV), and by 0.6 at most, and had the right sign in 24 of the 25 of 0.2 eV or more. It missed 6 distances between lines of unlike elements by 0.17 eV on average, or 0.06% (HSE06 by 0.16 eV and PBEsol by 0.24 eV), and by 0.3 at most. In a change of those from one species or surface to another it missed by 0.23 eV, or 25% of the changes' mean size. That met our own marks. It had no case like this one, with such a species on this sort of substrate, so these values' errors may be larger. A transition metal's own line in a compound is less sure: r²SCAN missed 6 measured shifts of Ti, Cr, Fe and Co between gases by 0.45 eV on average, or 18% (HSE06 by 0.30 eV). The scale of Zr is set in a metallic crystal, and carries over to other materials less well. On such scales r²SCAN's binding energies of gases were off from measurements by -0.1 to +0.1 eV for Sn, -1.2 to -0.3 eV for Ti, -1.1 to -0.3 eV for Cr, +0.3 to +0.4 eV for Fe and +0.2 to +0.9 eV for Co (at most 0.3%), and no other element was tested. A distance between such a line and another element's has that error too, and shifts between like compounds should be surer. On the molecules by which we chose the PAW files, r²SCAN's shifts differed on average from those of all-electron PySCF, whose whole core relaxes, by 0.05 eV for Zr (2%; 4 molecules; 0.05 eV in the final-state part alone), 0.09 eV for Cl (3%; 7 molecules; 0.03 eV in the final-state part alone) and 0.18 eV for Si (7%; 6 molecules; 0.11 eV in the final-state part alone). In tests on a few insulators and semiconductors, a line moved by 0.03 eV on average and 0.16 at most with the holes twice as far apart, at the same coverage (21 holes, in PBEsol); by 0.03 eV on average and 0.10 at most with a thicker slab (9 holes, in PBEsol); by 0.01 eV on average and 0.08 at most with a finer k-mesh (15 holes, in PBEsol); by 0.03 eV on average and 0.13 at most with a cutoff of 600 eV and exact projectors (9 holes, in r²SCAN). No shift of a surface species from a free molecule was checked against measurements, and such a one also has the error of the face's vacuum level. The lines are for this coverage, and include the field of the species in the other cells. In three PBEsol tests outside metals, a quarter of the coverage moved a line by 0.14 to 0.37 eV, or 14 to 27% of the species' change to the vacuum level. A line also depends on its structure: bonds 0.02 Å shorter moved one molecule's Hf 4f by 0.22 eV.", "substrate": {"about": "Its own lines are of a hole on one atom near the clean slab's middle, which is only 4 Å under its outermost atoms, moved by their initial-state shifts to the mean of that element's atoms there.", "binding_energy_eV": {"Si 2p3/2": {"r²SCAN": 103.85, "HSE06": 103.91, "PBEsol": 103.99}}, "standard_deviation_of_those_atoms'_levels_in_r²SCAN_eV": {"Si": 0.17}, "electronic_permittivity_in_the_slab's_middle_in_r²SCAN": 11.4, "change_of_the_vacuum_level_from_the_clean_face's_in_r²SCAN_eV": 0.15}, "lines": [{"line": "Zr 3d5/2", "atom": "Zr1", "which_is": "Zr in Cl3Zr, bonded to 3 Cl, and to Si of the surface", "atoms_like_it_with_itself": 1, "bond_lengths_ang": {"Cl": [2.33, 2.33, 2.33], "surface Si": [2.68]}, "height_over_the_clean_face's_outermost_heavy_atom_ang": 2.7, "doubt": "Its energy was slow to settle, probably as electrons drifted into a level that the hole pulls down. So every functional's value may include some or all of that transfer, and a measured line may be split, or lie higher. ", "binding_energy_eV": {"r²SCAN": 186.32, "HSE06": 186.32, "PBEsol": 185.98}, "shifts": [{"from": "free ZrCl4's Zr bonded to 4 Cl", "eV": {"r²SCAN": -3.03, "HSE06": -3.03, "PBEsol": -2.97}, "initial-state_part_in_r²SCAN_eV": -0.64, "final-state_part_in_r²SCAN_eV": -2.39}], "in_r²SCAN": {"bader_charge_without_and_with_the_hole_e": [2.09, 1.81], "species'_gain_of_bader_electrons_with_the_hole": 0.77, "correction_for_the_hole's_images_already_included_eV": 2.67}}, {"line": "Cl 2p3/2", "atom": "Cl2", "which_is": "Cl in Cl3Zr, bonded to Zr", "atoms_like_it_with_itself": 3, "bond_lengths_ang": {"Zr": [2.33]}, "height_over_the_clean_face's_outermost_heavy_atom_ang": 3.0, "binding_energy_eV": {"r²SCAN": 204.18, "HSE06": 204.22, "PBEsol": 204.15}, "shifts": [{"from": "free ZrCl4's Cl bonded to Zr", "eV": {"r²SCAN": -1.82, "HSE06": -1.8, "PBEsol": -1.86}, "initial-state_part_in_r²SCAN_eV": -0.24, "final-state_part_in_r²SCAN_eV": -1.58}], "in_r²SCAN": {"bader_charge_without_and_with_the_hole_e": [-0.6, 0.08], "species'_gain_of_bader_electrons_with_the_hole": 0.32, "range_of_the_like_atoms'_initial-state_shifts_from_this_one_eV": [-0.06, 0.01], "correction_for_the_hole's_images_already_included_eV": 2.92}}, {"line": "Si 2p3/2", "atom": "Si3", "which_is": "surface Si bonded to 3 Si, and to Zr of the species", "atoms_like_it_with_itself": 1, "bond_lengths_ang": {"Si": [2.36, 2.37, 2.43], "species Zr": [2.68]}, "height_over_the_clean_face's_outermost_heavy_atom_ang": 0.0, "binding_energy_eV": {"r²SCAN": 103.63, "HSE06": 103.72, "PBEsol": 103.8}, "shifts": [{"from": "the substrate's own line", "eV": {"r²SCAN": -0.22, "HSE06": -0.19, "PBEsol": -0.2}, "initial-state_part_in_r²SCAN_eV": -0.26, "final-state_part_in_r²SCAN_eV": 0.04}], "in_r²SCAN": {"bader_charge_without_and_with_the_hole_e": [-0.31, -1.41], "correction_for_the_hole's_images_already_included_eV": 2.54}}], "agreement_of_the_functionals": {"shifts_whose_sign_they_agree_on": 3, "shifts_whose_sign_they_disagree_on": 0, "their_mean_span": "0.05 eV, or 3% of the shifts' mean size"}, "clean_face's_top_atoms'_binding_energies_in_r²SCAN_eV": ["Si bonded to H and 3 Si, 0.0 Å deep: 104.12", "Si bonded to 4 Si, 1.2 Å deep: 103.87"], "structure": {"about": "In Å, with z along the outward normal. The atoms with lines are numbered, and the rest of the species and the slab's nearest atoms follow.", "cell_ang": [[10.872, 0.0, 0.0], [0.0, 10.872, 0.0], [0.0, 0.0, 23.0]], "atoms": ["Zr1 0.00 0.00 0.00", "Cl2 -1.10 2.02 0.35", "Si3 -0.01 -0.40 -2.65", "Cl -1.12 -1.84 0.88", "Cl 2.25 0.11 0.62", "Si 0.94 1.38 -3.88", "Si -1.80 -1.35 -3.87", "Si 1.70 -2.12 -2.68", "H -3.40 2.95 -1.26", "H -3.14 -2.76 -1.27", "H 4.82 0.24 -1.27", "H 2.33 2.72 -1.28", "H 2.07 -2.52 -1.29", "Si -0.52 -2.62 -5.37", "Si 2.22 0.10 -5.37"]}, "run_times": ["the ground state of a slab in VASP, in PBEsol and then r²SCAN, with its answer to a field (83 atoms): 424 s on 16 vCPUs (AMD EPYC).", "the ground state of a slab in VASP, in PBEsol and then r²SCAN and then HSE06 (83 atoms): 773 s on 16 vCPUs (AMD EPYC).", "a core hole of a slab in VASP, in PBEsol and then r²SCAN, 3 runs (83 atoms): 260 to 346 s each on 16 vCPUs (AMD EPYC).", "a core hole of a slab in VASP, in PBEsol and then r²SCAN and then HSE06, 3 runs (83 atoms): 394 to 400 s each on 16 vCPUs (AMD EPYC, Intel Xeon)."]}